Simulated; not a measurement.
{"formula": "SrCaSi", "space_group": "Pnma", "property": "point defect", "of": {"defect": "P on Si's site"}, "method": {"name": "HSE06 supercell at one k-point, with the atoms held where r²SCAN left them after a search in PBEsol, and corrected for its size", "program": "VASP 6.6.1, with our DFT code for the band gap and the permittivities, and pydefect 0.10.1 for the correction", "known_error": "Twenty donors' levels were 0.13 eV from measured ones on average, but the eight deeper than 0.1 eV were 0.3 off and the worst 1.2."}, "notes": ["Charges from +1 to −1 were calculated, in a supercell of 48 atoms whose images lie 12.2 Å apart. There, at one mean-value k-point, away from Γ, VASP relaxed ten defect structures with PBEsol, and then, with r²SCAN, the best at each charge that the defect held. A relaxation stops, often at its first step in the second functional, once it is predicted to gain under 4 meV more in the first or 8 meV in the second, and that gain is counted. One that runs out of steps may have up to 50 meV left. The size correction (after Kumagai and Oba) uses a static permittivity of 23 to 26 by axis.", "Only the nearest neighbours are listed, so longer bonds may be left out.", "A shallow level's depth isn't the hybrid's own, since the model takes its mass and permittivity from the study in r²SCAN."], "caution": "Some of these results are doubtful; see the notes after them.", "structure": {"cell": {"a": 8.098, "b": 4.933, "c": 9.097}, "sites": [["Sr", "4c", 0.0222, 0.25, 0.1794], ["Ca", "4c", 0.1475, 0.25, 0.5744], ["Si", "4c", 0.2681, 0.25, 0.895]], "relaxed_in": "r²SCAN", "starting_structure": "a measured one from the Crystallography Open Database"}, "values": {"host_band_gap_eV": 0.86, "stable_charges": [1, 0], "further_charges_may_be_stable": true, "transition_levels": [{"charges": "+1/0", "above_valence_band_eV": 0.86, "below_conduction_band_eV": 0.0, "kind": "shallow donor"}]}, "ground_state": {"method": "r²SCAN", "program": "our DFT code", "energy_above_hull_meV_per_atom": 0, "magnetic_order": "none"}, "notes_on_the_results": {"notes": ["VASP then ran HSE06 on two of the defect's structures and on the perfect cell, with the atoms held. Those are the states that were stable in r²SCAN or might become so, and the hybrid hasn't tested any other charge. The valence-band top is the perfect cell's highest level, moved by r²SCAN's step from its k-point to the true top, and the gap of 0.9 eV is HSE06's by our DFT code.", "As the Fermi level rises through the gap, the defect's charge goes from +1 to 0. (+1/0) is shallow: no deeper state of its electron was found, and a hydrogen-like model with a calculated band mass of 0.28 free-electron masses binds it by under 0.01 eV. No negative state was found to be stable in the gap.", "Counting from the valence-band top, the study from r²SCAN's energies, in the same gap, has (+1/0) shallow, under 0.01 eV from the conduction-band bottom by a hydrogen-like model.", "At a charge of +1, it has 4 Ca at 2.99 to 3.05 Å and 5 Sr at 3.25 to 3.66 Å, where Si had 4 Ca at 3.04 to 3.09 Å and 5 Sr at 3.26 to 3.58 Å.", "In HSE06 some of the charge is in a band at a charge of 0, so that state is left out.", "At a charge of −1 the extra electrons spread widely from each of the search's usual starting structures that settled in PBEsol, whose conduction band lies too low. So four distorted starting structures were relaxed again at a k-point where that band lies 0.13 eV higher. None gave a settled structure with those electrons localised in the gap. A DX centre isn't ruled out.", "These further numbers aren't settled. A state at a charge of 0 isn't counted, since some of the charge is in a band. If it is counted, then by HSE06's own states, at +1 and 0, (+1/0) lies 0.39 eV inside the conduction band. The energy of so spread an electron depends on the cell. At its one k-point, the perfect crystal's lowest empty level lies 0.58 eV above the conduction-band bottom, and the electron gains up to 0.09 eV by exchange with itself.", "The remaining notes are on the crystal's structure and ground state.", "At its size, the gap in r²SCAN is typically 20 to 40% too narrow, by our tests, and can be under half the real one."]}, "run_times": {"this_property": ["Our DFT code, r²SCAN single point (12 atoms, 45 k-points): 8 s on 4 vCPUs (AMD EPYC).", "Our DFT code, HSE06 single point with band energies (12 atoms, 54 k-points, bands at 3 k-points): 2.5 min on 16 vCPUs (AMD EPYC).", "Our DFT code, r²SCAN single point with band energies (12 atoms, 54 k-points, bands at 4 k-points): 9 s on 4 vCPUs (AMD EPYC).", "Our DFT code, r²SCAN DFPT Γ-point phonons, permittivity and Born charges with their ground state (12 atoms, 108 k-points, 500-point k-mesh for the density and further k-points of its own for the field's response): 2.3 min on 16 vCPUs (AMD EPYC).", "pydefect, finite-size charge corrections, 10 runs: 2 to 3 s each on 4 vCPUs (AMD EPYC), summing to 21 s.", "Its runs, timed or not, include those on the perfect crystal, and the semilocal search for the defect's structures."]}}